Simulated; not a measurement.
{"formula": "Na2BeSiO4", "space_group": "P2_1/c", "property": "point defect", "of": {"defect": "N on O's site", "site": ["O", "4e", 0.4385, 0.168, 0.9254]}, "method": {"name": "r²SCAN supercell at one k-point, searched from several starting structures in PBEsol, relaxed in VASP, given its energies by single points in our DFT code, corrected for its size, and set against HSE06's band edges", "program": "VASP 6.6.1 for the supercells' structures, with our DFT code for their energies, our DFT code for the band edges and the permittivity, and pydefect 0.10.1 for the correction", "known_error": "Twenty-four acceptors' levels were 0.26 eV from measured ones on average, and mostly too deep; formation energies were 0.5 eV off for Schottky and Frenkel pairs, nearly all in halides, and a like calculation of neutral oxygen vacancies was 0.8 eV off. All those tests but the oxygen vacancies' had VASP's energies for the supercells, and not our DFT code's. The cells weren't relaxed again in our DFT code, which would usually change the energies only slightly. A capture's relaxation and emission peak are more sensitive to that."}, "notes": ["The remaining notes are on the crystal's structure and ground state.", "The gap in r²SCAN is typically 20 to 30% too narrow, by our tests."], "caution": "Some of these results are doubtful; see the notes after them.", "structure": {"cell": {"a": 7.023, "b": 4.938, "c": 9.896, "beta": 90.03}, "sites": [["Na", "4e", 0.0015, 0.2097, 0.1102], ["Na", "4e", 0.2642, 0.6837, 0.1397], ["Be", "4e", 0.499, 0.6582, 0.412], ["Si", "4e", 0.278, 0.156, 0.3419], ["O", "4e", 0.0605, 0.2354, 0.3756], ["O", "4e", 0.3143, 0.6635, 0.8787], ["O", "4e", 0.3174, 0.207, 0.1807], ["O", "4e", 0.4385, 0.168, 0.9254]], "relaxed_in": "r²SCAN", "starting_structure": "a calculated one from the Materials Project"}, "values": {"host_band_gap_eV": 6.53, "stable_charges": [0, -1], "further_charges_may_be_stable": true, "transition_levels": [{"charges": "0/-1", "above_valence_band_eV": 3.11, "below_conduction_band_eV": 3.42}], "formation_energy_with_fermi_level_at_valence_band_top_eV": {"0": 2.28, "-1": 5.38}, "formation_energy_with_fermi_level_in_mid_gap_eV": 2.12, "growth_for_these_energies": {"favours_the_defect": "most", "chemical_potentials_from_elements_at_0_K_eV": {"N": -1.03, "O": -4.21}, "in_equilibrium_with": ["N₂ gas at 1000 K and 1 bar", "solid BeO from the Materials Project", "solid Na₄SiO₄ from the Materials Project", "solid NaSiON (structure by analogy)"]}, "unpaired_electrons": {"0": 1, "-1": 0}, "capture_of_a_carrier": {"charge_before": 0, "captures": "electron", "zero_phonon_line_eV": 3.42, "relaxation_energy_eV": 1.34, "mean_phonon_energy_meV": 97, "huang_rhys_factor": 13.8, "classical_barrier_to_nonradiative_capture_eV": 0.8, "emission_peak_if_radiative_eV": 2.08, "emission_width_at_300_K_eV": 0.87}}, "ground_state": {"method": "r²SCAN", "program": "our DFT code", "energy_above_hull_meV_per_atom": 0, "magnetic_order": "none"}, "notes_on_the_results": {"notes": ["Charges from +1 to −1 were calculated, in a supercell of 128 atoms whose images lie 12.1 Å apart. There, at one mean-value k-point, away from Γ, VASP relaxed eleven defect structures with PBEsol, and then, with r²SCAN, the best at each charge that the defect held. A relaxation stops, often at its first step in the second functional, once it is predicted to gain under 4 meV more in the first or 8 meV in the second, and that gain is counted. One that runs out of steps may have up to 50 meV left. The size correction (after Kumagai and Oba) uses a static permittivity of 4.8 to 7.7 by axis. Of three sites it is on the one that is lowest at a charge of −1, by 0.25 and 0.58 eV in PBEsol. Its other charges were started only there, and on another site its levels may differ. Of the four sites that O has, only three were calculated.", "Aligned by the mean electrostatic potential, HSE06's valence-band top lies 0.83 eV below r²SCAN's, and its conduction-band bottom 0.20 eV above r²SCAN's, whose gap is 5.49 eV with the supercell's settings. Unless it is said below, a deep level stays put while those edges move, so its depth changes by that edge's shift.", "The formation energies and levels are from single points in our DFT code with r²SCAN, at the same k-point, on the structures that VASP relaxed: the perfect cell's and the defect's at charges of +1, 0 and −1. The elements' energies are our DFT code's too, as the chemical potentials are. The structures, the spins, the orbitals that decide which states count and the relaxation that follows a capture are VASP's. So are r²SCAN's own gap and band edges above.", "At a charge of −1, it has 2 Be at 1.63 Å, 1 Si at 1.64 Å and 1 Na at 2.28 Å, where O had 1 Si at 1.65 Å, 2 Be at 1.67 Å and 1 Na at 2.30 Å. At a charge of 0, with one unpaired electron and 73% of the atoms' spin on one N, it has 2 Be at 1.71 Å, 1 Si at 1.72 Å and 1 Na at 2.41 Å, where O had 1 Si at 1.65 Å, 2 Be at 1.67 Å and 1 Na at 2.30 Å. At a charge of +1, it has 2 Be at 1.72 Å, 1 Si at 1.72 Å and 1 Na at 2.57 Å, where O had 1 Si at 1.65 Å, 2 Be at 1.67 Å and 1 Na at 2.30 Å.", "At a charge of 0 the defect can capture an electron from the conduction-band bottom, which frees 3.42 eV. The atoms then move, by 1.6 amu^½ Å in mass-weighted distance, and give 1.34 eV to phonons, so the emission peaks at 2.08 eV. Of that relaxation, 0.43 eV is the correction for the cell's size, mostly for the ions' polarisation beyond it. The motion and its forces are only those within the cell. By the forces that set off that motion, the phonons' mean energy is 97 meV, and so the Huang–Rhys factor is 14. That makes the band 0.85 eV wide at half its height in the cold, and 0.87 eV at 300 K. The two states' parabolas cross 0.80 eV up, which is the classical barrier to capture without light. Any error in HSE06's gap passes into these energies. Stiff modes rule the phonons' mean energy, so the Huang–Rhys factor is a lower bound. In our tests in GaN, this method's emission peaks were 0.15 to 0.9 eV too low.", "At a charge of +1, but for the move of the valence-band top to HSE06's, holes are bound hardly more deeply than in the perfect crystal, if at all, and may lie on the host. So that charge isn't counted. Whether a charge more positive than 0 is stable isn't known, since that turns on an energy that this method can't give.", "These numbers aren't settled, and are only for information. With the Fermi level at the valence-band top, the formation energy came out at 2.03 eV at a charge of +1. Counted from the valence-band top, the runs put the level (+1/0) at 0.25 eV.", "N₂ and O₂ are taken as no richer than at 1000 K and 1 bar, and all else is at 0 K. With the Fermi level less than 1.14 eV below the conduction-band bottom its energy is below zero, so it would form until it had pushed the Fermi level back.", "Only the nearest neighbours are listed, so longer bonds may be left out. HSE06 often makes so wide a gap too narrow, by a few tenths of an eV or, in the widest, by over 2 eV, so levels may lie further from one edge or both than is given, and one just inside the true gap may be missed. The edges' error also passes into the formation energies of charged states, and of those with a shallow or localised carrier."]}, "run_times": {"this_property": ["Our DFT code, r²SCAN single point (32 atoms, 32 k-points): 15 s on 4 vCPUs (Intel Xeon 6975P-C).", "Our DFT code, HSE06 single point with band energies (32 atoms, 18 k-points, bands at 1 k-point): 2.2 min on 16 vCPUs (Intel Xeon).", "Our DFT code, r²SCAN single point with band energies (32 atoms, 72 k-points, bands at 4 k-points): 41 s on 4 vCPUs (Intel Xeon Platinum 8488C).", "Our DFT code, r²SCAN DFPT Γ-point phonons, permittivity and Born charges with their ground state (32 atoms, 32 k-points, further k-points of its own for the field's response): 40 s on 16 vCPUs (AMD EPYC).", "pydefect, finite-size charge corrections, 12 runs: 2 to 3 s each on 4 vCPUs (AMD EPYC), summing to 26 s.", "Our DFT code, r²SCAN single point, 4 runs (128 atoms, 1 k-point): from 29 s to 71 s (spin-polarised) on 4 vCPUs (Intel Xeon), summing to 2.9 min.", "Its runs, timed or not, include those on the perfect crystal, and any on an element, but not those behind its hull of competing phases."]}}